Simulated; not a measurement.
{"formula": "La2ZrS5", "space_group": "Pnma", "property": "relaxed structure and ground state", "method": {"name": "revPBE", "program": "dft", "in_general": "The crystal is relaxed with density functional theory in a plane-wave PAW code, using revPBE, a GGA functional, with spin. DFT starts from a learned potential's guess (PET-MAD or PET-OMat) where that lies near the starting structure, and from the starting structure too where the guess goes far. A few collinear magnetic orders are tried wherever a moment survives, and the relaxation keeps the starting symmetry unless such an order lowers it. All this is at 0 K, for perfectly ordered crystals, without zero-point energy, spin–orbit coupling, a Hubbard U or long-range dispersion forces."}, "values": {"volume_Å3_per_atom": 22.7, "density_g_per_cm3": 4.84, "formation_energy_eV_per_atom": -1.921, "band_gap_eV": 1.17, "least_direct_gap_eV": 1.17, "magnetic_order": "none"}, "structure": {"cell": {"a": 11.745, "b": 8.231, "c": 7.516}, "sites": [["La", "8d", 0.1743, 0.0004, 0.0451], ["Zr", "4c", 0.009, 0.25, 0.5742], ["S", "4c", 0.0049, 0.25, 0.9413], ["S", "4c", 0.1873, 0.25, 0.353], ["S", "4c", 0.2946, 0.25, 0.8312], ["S", "8d", 0.0797, 0.5333, 0.6695]], "relaxed_in": "revPBE", "starting_structure": "a measured one from the Crystallography Open Database", "before_relaxation": {"space_group": "Pnma", "cell": {"a": 11.478, "b": 8.201, "c": 7.38}, "sites": [["La", "8d", 0.1712, 0.0018, 0.0584], ["Zr", "4c", 0.01, 0.25, 0.5709], ["S", "4c", 0.0044, 0.25, 0.9423], ["S", "4c", 0.1931, 0.25, 0.3594], ["S", "4c", 0.2915, 0.25, 0.84], ["S", "8d", 0.0736, 0.5347, 0.6777]]}}, "measured": ["Measured at 100 K: a = 11.478 Å, b = 8.201 Å and c = 7.380 Å (Raw and Ibers, Acta Crystallographica E, 2011; COD 2232987). The relaxed volume is 4.6% larger. In the measured cell, the relaxed fractional coordinates put every atom within 0.11 Å of its measured place."], "notes_on_the_results": {"notes": ["Relaxed La₂ZrS₅: space group Pnma, 32 atoms in the primitive cell, 22.70 Å³ per atom, 4.84 g/cm³", "Neighbours: La has 9 S (8 at 2.95 to 3.10 and 1 at 3.68 Å). Zr has 7 S at 2.58 to 2.76 Å. S1 has 1 Zr at 2.76 Å and 4 La (2 at 2.95 and 2 at 2.96 Å). S2 has 1 Zr at 2.67 Å and 4 La (2 at 3.00 and 2 at 3.10 Å). S3 has 1 Zr at 2.62 Å and 4 La (2 at 2.97 and 2 at 3.00 Å). S4 has 2 Zr at 2.58 and 2.76 Å (106° apart) and 3 La (2 at 3.05 and 1 at 3.68 Å).", "Formation energy: −1.921 eV per atom, from double hcp La (space group P6_3/mmc), hcp Zr (space group P6_3/mmc) and orthorhombic S₈ (space group Fddd).", "Magnetism: no moments survive from a start with parallel spins.", "Band gap (revPBE): 1.17 eV, direct, at Γ."]}, "run_times": {"this_calculation": ["The learned potential PET-MAD, first guess at the structure, which DFT may not use (32 atoms): 15 s on 4 vCPUs (AMD EPYC).", "revPBE single point (32 atoms, 18 k-points, spin-polarised): 57 s on 4 vCPUs (AMD EPYC).", "revPBE single point (32 atoms, 72 k-points): 20 s on 16 vCPUs (Intel Xeon).", "revPBE relaxation (32 atoms, 18 k-points, 6 steps): 44 s on 16 vCPUs (Intel Xeon).", "revPBE single point with band energies (32 atoms, 18 k-points, bands at 60 k-points): 41 s on 16 vCPUs (AMD EPYC).", "revPBE single point with band energies (32 atoms, 18 k-points, bands at 5 k-points): 20 s on 4 vCPUs (AMD EPYC).", "Together these used 34 vCPU-minutes."]}}